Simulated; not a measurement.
{"formula": "Ca2Ag2Sn", "space_group": "C2/c", "property": "Mössbauer parameters", "of": {"nucleus": "119Sn"}, "method": {"name": "r²SCAN", "program": "dft", "known_error": "In our tests its isomer shifts missed 27 measured ones by 0.12 mm/s on average, and its splittings were typically a quarter off, and too large for tin(II)."}, "notes": ["The parameters are for atoms at rest. Velocities are for the γ ray of 23.87 keV. The splitting has the sign of eQVzz, for the excited level's tabulated quadrupole moment Q of −132 mb (Stone, IAEA, INDC(NDS)-0833, 2021).", "The isomer shift is against CaSnO₃ or SnO₂, from the density at the nucleus by a straight line that is fitted to the measured shifts of 27 sites. How well it ranks similar crystals hasn't been tested.", "Spin–orbit coupling is left out, which can move the gradients at and beside Sn. In our tests it moved some heavy elements' by next to nothing, and Bi's in Bi₂Se₃ by over half."], "structure": {"cell": {"a": 10.312, "b": 5.849, "c": 8.526, "beta": 105.87}, "sites": [["Ca", "8f", 0.1536, 0.1446, 0.1501], ["Ag", "8f", 0.1333, 0.366, 0.4933], ["Sn", "4e", 0, 0.6914, 0.25]], "relaxed_in": "r²SCAN", "starting_structure": "a calculated one from the Open Quantum Materials Database"}, "values": {"sites": {"Sn": {"isomer_shift_mm_per_s": 1.78, "quadrupole_splitting_mm_per_s": 0.19, "Vzz_1e21_V_per_m2": -2.22, "asymmetry": 0.2, "Vzz_axis": "at 63° to its shortest bond (to Ag)"}}}, "ground_state": {"method": "r²SCAN", "program": "dft", "energy_above_hull_meV_per_atom": 7, "magnetic_order": "none"}, "notes_on_the_results": {"notes": ["By Löwdin's projections, Sn's valence shell holds 1.49 s and 3.63 p electrons, of which the p orbital along the axis of Vzz holds 1.22 electrons, and the two across it 1.21 each on average. These counts move charge from anions to cations, so they compare only between sites with like neighbours, and to about 0.03 electron. In our tests an imbalance of under 0.2 electron followed the gradient poorly. In a few test crystals an s electron was worth about +3.6 mm/s of shift, and a p electron −0.4."]}, "run_times": {"this_property": ["r²SCAN single point with electric field gradients, 2 runs (10 atoms): 22 s (810 k-points) and 42 s (1,600 k-points) on 16 vCPUs (AMD EPYC).", "r²SCAN single point (10 atoms, 405 k-points): 17 s on 16 vCPUs (AMD EPYC).", "Together these used 22 vCPU-minutes."]}}